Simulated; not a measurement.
{"property": "adsorption energy", "adsorbate": "Zr(NEtMe)4", "adsorbate_name": "tetrakis(ethylmethylamido)zirconium", "adsorbate_formula": "C12H32N4Zr", "surface": "a free monolayer of WSe₂", "series": ["Adsorption of compounds of Zr on a free monolayer of WSe₂, changing the ligands", "Adsorption of Zr(NEtMe)4 on layered materials, changing the material"], "definition": "The energy of the slab with one adsorbate, less those of the relaxed clean slab and the free adsorbate, so that a negative one means binding. It has no zero-point, thermal or spin–orbit term.", "method": "Plane-wave PAW DFT, with a dipole correction and Gaussian smearing of 0.01 eV, extrapolated to none. r²SCAN+rVV10 relaxed the slabs at a cutoff of 570 eV with a shifted 2×2 mesh. rev-vdW-DF2, RPBE-D3, HSE06-D3 and ωB97M-V are self-consistent single points on those structures, at 510 eV (570 for ωB97M-V). D3 is the dftd3 library's, with zero damping for RPBE and Becke–Johnson damping for HSE06. The free adsorbate is in a box, at Γ, relaxed from a conformer that the learned potential OrbMol chose. The DFT code's cutoffs are the middle of a smooth edge, and its single points have its search for lower electronic states. The slab's runs have no spin, and that with the adsorbate was tested for a magnetic state.", "slab": "The sheet has the bulk crystal's lattice, and one atom is held so that it can't drift. Its cell has 32 Se and 16 W, and one adsorbate on one side, which is 0.66 per nm².", "search": "The learned potential PET-MAD with D3 and another learned potential proposed poses from 240 starts and 48 further moves. DFT took a few steps in 10 trials, and went on to relax 4. The search was for the whole molecule, and didn't look for its reactions, whose products may lie much lower. Starts were put in contact, so a barrier may lie between the gas and a structure here.", "known_errors": "Against 9 measured energies of hydrocarbons, N₂ and CO on graphite or graphene, r²SCAN+rVV10 passed our check. It missed them by 0.01 eV on average (3% of their mean), and changes between like cases by 0.02 eV (7%). The other methods' errors in the energies were 6% in rev-vdW-DF2 and 6% in RPBE-D3. None of those adsorbates had Zr, so this case counts as unchecked. In 76 adsorptions of molecules on silicon and, less often, its oxide and nitride, mostly weak ones, the mean differences from our values corrected to CCSD(T) were 8% (0.05 eV) for r²SCAN+rVV10, 10% for rev-vdW-DF2, 12% for ωB97M-V, 15% for RPBE-D3 and 17% for HSE06-D3. In 70 random cases, two searches that were at least as thorough as this one differed by over 0.05 eV in five (by up to 1.2 eV, or about 50%), and in a sixth only one of them found a minimum with the molecule whole. So a lower structure is missed in a few per cent or more. In 25 cases, 1.3 to 2 times the area moved the energy by 0.02 eV on average (1%), and 0.19 at most. In 27 cases on nine crystalline faces, a slab half as thick again moved it by 0.01 eV on average (1%) and 0.08 at most, but on rutile TiO₂(110) the thickness moved it by up to 0.3 eV (12%).", "adsorption_energy_eV": {"r²SCAN+rVV10": -0.87, "rev-vdW-DF2": -0.81, "RPBE-D3": -1.06, "HSE06-D3": -1.38, "ωB97M-V": -1.05}, "agreement": "The 5 functionals agree on the sign. They span 0.57 eV, or 66% of r²SCAN+rVV10's value.", "log10_of_the_desorption_rate_per_s": {"about": "Only an estimate, which takes the binding energy for the barrier. Its prefactor of 1e16 per second is assumed, and could be off by two or three powers of ten. Each 0.1 eV of error in the energy is about another, and r²SCAN+rVV10 mostly binds too strongly, so the true rate is probably higher, and may lie outside the range. A reaction may come first.", "150 °C": {"r²SCAN+rVV10": 6, "range_over_the_functionals": [0, 6]}, "300 °C": {"r²SCAN+rVV10": 8, "range_over_the_functionals": [4, 9]}}, "in_r²SCAN+rVV10": {"geometry": {"about": "A bond here is a distance within 0.4 Å of the sum of two covalent radii, or 0.3 Å with H.", "binding": "No atom of it is within bonding distance of the surface, and it has no ordinary hydrogen bond.", "pair_that_comes_nearest_to_a_bond_ang": {"adsorbate H to surface Se": 2.86}, "height_of_its_lowest_C_over_the_outermost_Se_ang": 3.25, "its_most_changed_bonds_free_and_adsorbed_ang": {"Zr–N": [[2.063, 2.086], [2.076, 2.059], [2.054, 2.049], [2.072, 2.074]], "C–H": [[1.101, 1.091], [1.101, 1.092], [1.091, 1.098], [1.095, 1.101]]}, "largest_move_in_the_slab_but_for_H_ang": {"Se": 0.01}, "shortest_distance_to_its_periodic_images_ang": 4.52}, "parts_of_the_energy_eV": {"straining_the_slab": 0.0, "straining_the_adsorbate": 0.11, "between_its_periodic_images_without_the_slab": -0.02, "joining_the_two_in_those_shapes": -0.96}, "rVV10's_term_within_the_whole_eV": -0.75, "bader_charges_e": {"net_on_the_adsorbate's_atoms": 0.0}, "dipole_of_the_free_adsorbate_debye": 0.41, "shift_of_the_vacuum_level_on_adsorption_eV": -0.17, "structure": {"about": "In Å, from the slab's nearest atom, with z along the outward normal.", "cell_ang": [[13.2, 0.0, 0.0], [-6.6, 11.431, 0.0], [0.0, 0.0, 27.0]], "adsorbate": ["Zr -0.49 -2.09 4.47", "C -4.51 -1.22 3.59", "C -3.55 -1.80 4.62", "N -2.47 -2.61 4.06", "C -2.96 -3.82 3.44", "H -3.97 -0.63 2.84", "H -5.06 -2.00 3.06", "H -5.24 -0.57 4.07", "H -4.13 -2.40 5.35", "H -3.10 -0.98 5.20", "H -2.13 -4.47 3.14", "H -3.60 -4.41 4.13", "H -3.55 -3.63 2.54", "C -2.00 -2.27 8.20", "C -0.76 -2.57 7.36", "N -0.38 -1.51 6.44", "C 0.07 -0.30 7.08", "H -2.86 -2.06 7.55", "H -1.84 -1.41 8.85", "H -2.25 -3.12 8.83", "H 0.08 -2.80 8.03", "H -0.94 -3.49 6.78", "H -0.74 0.22 7.62", "H 0.46 0.39 6.33", "H 0.87 -0.50 7.80", "C 0.34 -5.99 3.69", "C 0.72 -4.57 3.26", "N 0.87 -3.63 4.35", "C 2.01 -3.89 5.20", "H -0.57 -5.97 4.29", "H 1.13 -6.44 4.29", "H 0.17 -6.63 2.82", "H 1.64 -4.61 2.65", "H -0.06 -4.19 2.57", "H 1.95 -4.87 5.69", "H 2.07 -3.13 5.98", "H 2.95 -3.87 4.62", "C 2.53 -0.71 3.60", "C 1.40 0.28 3.39", "N 0.09 -0.29 3.61", "C -0.94 0.71 3.46", "H 3.50 -0.24 3.40", "H 2.43 -1.57 2.93", "H 2.54 -1.08 4.63", "H 1.46 0.69 2.36", "H 1.55 1.15 4.05", "H -0.96 1.13 2.44", "H -0.80 1.55 4.15", "H -1.93 0.28 3.65"], "nearest_atoms_of_the_slab": ["Se 0.00 0.00 0.00", "Se 0.00 -5.71 0.00", "Se -3.29 0.01 0.01", "Se -4.95 -2.85 0.01", "Se 3.30 0.01 0.01", "Se -1.65 2.87 0.01", "Se 1.65 -2.84 0.01", "Se 1.65 2.86 0.01", "Se -1.65 -2.85 0.01", "Se -3.30 -5.71 0.01", "Se 3.30 -5.71 0.01", "Se 1.65 -8.56 0.01", "Se -1.65 -8.56 0.01"]}}, "orbital_levels_from_the_vacuum_eV": {"about": "A thin slab's edges differ from a thick crystal's, and may be those of either face. An empty level within 1.2 eV of the vacuum is left out.", "r²SCAN+rVV10": {"clean_slab_over_the_whole_zone": {"highest_filled": -5.35, "lowest_empty": -3.65}, "free_adsorbate": {"highest_filled": -4.65}, "clean_slab_on_the_mesh": {"highest_filled": -5.4, "lowest_empty": -3.58}, "with_the_adsorbate_on_the_mesh": {"highest_filled": -4.65, "lowest_empty": -3.41, "shares_of_those_on_the_adsorbate": [0.99, 0.0]}}, "HSE06": {"clean_slab_over_the_whole_zone": {"highest_filled": -5.48, "lowest_empty": -3.44}, "free_adsorbate": {"highest_filled": -5.28}, "clean_slab_on_the_mesh": {"highest_filled": -5.54, "lowest_empty": -3.36}, "with_the_adsorbate_on_the_mesh": {"highest_filled": -5.25, "lowest_empty": -3.26, "shares_of_those_on_the_adsorbate": [0.98, 0.0]}}}, "runs_below": "They are those on the slab with its adsorbate, and any that ran out of memory. The references' had like inputs, and are left out with their warnings. The first steps were stopped after six on purpose, which the DFT code can call a failure.", "run_times": ["relaxations with a learned potential, and not DFT (97 atoms): 59 s on one shared H100.", "search for poses with the learned potential PET-MAD-S 1.6.0 and D3 (97 atoms): 1,503 s on 16 vCPUs (AMD EPYC).", "r²SCAN+rVV10 first steps from several poses in the DFT code, 3 runs (97 atoms): 872 to 1,251 s each on 8 vCPUs (AMD EPYC, Intel Xeon).", "r²SCAN+rVV10 relaxation, 4 runs (97 atoms): 120 to 519 s each on 8 vCPUs (AMD EPYC).", "r²SCAN+rVV10 single point, 2 runs (97 atoms): 616 to 711 s each on 16 vCPUs (AMD EPYC).", "rev-vdW-DF2 and RPBE single points (97 atoms): 127 s on 8 vCPUs (AMD EPYC).", "run in the DFT code that needed more memory, 2 runs: 743 to 1,094 s each on 8 vCPUs (AMD EPYC).", "HSE06 single point (97 atoms): 634 s on 16 vCPUs (AMD EPYC).", "run in the DFT code that needed more memory: 1,867 s on 16 vCPUs (AMD EPYC).", "ωB97M-V single point (97 atoms): 2,973 s on 32 vCPUs (AMD EPYC)."]}